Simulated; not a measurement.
{"formula": "Tl2Y2TiS6", "space_group": "C2/m", "property": "orbital make-up of the electronic states", "method": {"name": "r²SCAN+rVV10, with Löwdin's projections of the states", "program": "our DFT code", "known_error": "In our tests on 61 crystals, our DFT code and VASP agreed within 0.05 eV on a centre and 1 point on a share nine times in ten, but another choice of orbitals often changes a share by 10 to 60% of itself, and typically moves a centre by 0.1 eV, or by 0.3 for an early metal's d and 0.7 for a metal's p."}, "notes": ["Our DFT code projects the states on free atoms' orbitals, made orthogonal by Löwdin's method, and our own script averages over energy, so counts and shares are approximate.", "A shell's centre is the mean energy of the middle 80% of its filled states, over all its element's atoms, and its marks are the means around their 10% and 90% points. Its count includes its share of the bonds, so a formally empty shell has one too.", "Energies are from the valence-band top, and states are counted down to −17 eV. A shell may have gaps between its marks, so its centre is a mean and needn't be a level. Weight in a distant band can pull a mark far out, and the centre too.", "The shares of the highest filled and the lowest empty state are means over any states that are degenerate with them. Those within 0.3 eV can differ, since a flatter band nearby can outweigh that state.", "The rest of the states lies in shells that aren't named, such as most elements' outer s, or in no orbital, as between the atoms. Most metals' empty p shells aren't projected on, so their neighbours' counts and shares take in part of that weight.", "The d shell of Y is wide enough to take in part of the neighbours' states, so its weight in the filled states can be too high.", "These states are calculated without spin–orbit coupling, which would split Tl 6p.", "The remaining notes are on the crystal's structure and ground state.", "Without spin–orbit coupling, a narrow gap in r²SCAN+rVV10 of a compound of Sb, Te, Hg or Tl can be too wide as well as too narrow."], "structure": {"cell": {"a": 6.646, "b": 11.444, "c": 7.747, "beta": 107.27}, "sites": [["Tl", "4g", 0, 0.1718, 0], ["Y", "4h", 0, 0.333, 0.5], ["Ti", "2c", 0, 0, 0.5], ["S", "4i", 0.2358, 0, 0.3049], ["S", "8j", 0.2206, 0.152, 0.6935]], "relaxed_in": "r²SCAN+rVV10", "starting_structure": "a calculated one from the Alexandria database"}, "values": {"filled_shells": {"Tl 6s": {"electrons_per_atom": 1.9, "centre_eV": -4.48, "lower_mark_eV": -6.1, "upper_mark_eV": -1.2}, "Tl 6p": {"electrons_per_atom": 0.9, "centre_eV": null, "lower_mark_eV": null, "upper_mark_eV": -1.9}, "Y 4d": {"electrons_per_atom": 1.8, "centre_eV": null, "lower_mark_eV": null, "upper_mark_eV": -1.6}, "Ti 3d": {"electrons_per_atom": 2.5, "centre_eV": -3.07, "lower_mark_eV": null, "upper_mark_eV": -1.8}, "S 3p": {"electrons_per_atom": 4.7, "centre_eV": -2.59, "lower_mark_eV": -4.2, "upper_mark_eV": -1.2}}, "shares_within_0.3_eV_of_the_valence_band_top_percent": {"S 3p": 74, "Tl 6s": 19, "Ti 3d": 2, "Tl 6p": 2, "Y 4d": 1, "the rest": 2}, "shares_within_0.3_eV_of_the_conduction_band_bottom_percent": {"Ti 3d": 76, "S 3p": 11, "Y 4d": 6, "Tl 6p": 3, "Tl 6s": 1, "the rest": 3}, "shares_of_the_highest_filled_state_percent": {"S 3p": 76, "Tl 6s": 20, "Tl 6p": 1, "Y 4d": 1, "the rest": 2}, "shares_of_the_lowest_empty_state_percent": {"Ti 3d": 68, "Y 4d": 11, "S 3p": 11, "Tl 6p": 4, "the rest": 6}}, "ground_state": {"method": "r²SCAN+rVV10", "program": "our DFT code", "energy_above_hull_meV_per_atom": 47, "magnetic_order": "none"}, "notes_on_the_results": {"notes": ["Part of Tl 6p lies far down, among the s bands, which pull its lower mark down to −12.5 eV, and can pull its centre too, which comes out at −5.14 eV, so neither is given as a value.", "Part of Y 4d lies far down, among the s bands, which pull its lower mark down to −12.4 eV, and can pull its centre too, which comes out at −4.00 eV, so neither is given as a value.", "Part of Ti 3d lies far down, among the s bands, which pull its lower mark down to −7.2 eV, so that isn't given as a value."]}, "run_times": {"this_property": ["Our DFT code, r²SCAN+rVV10 single point with density of states (11 atoms, 100 k-points, 800-point k-mesh for the density of states): 39 s on 16 vCPUs (Intel Xeon)."]}}